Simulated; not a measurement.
{"step": "Al(N(CH3)2)2(Me-amd)* → Al(N(CH3)2)(Me-amd)* + N(CH3)2*", "abbreviations": {"Me-amd": "N,N'-dimethylacetamidinate, C4H9N2"}, "face": "CoAl(110)", "about": "Part of a network of reactions for the thermal atomic layer deposition of CoAl on itself. The slab was cut from the crystal at rev-vdW-DF2's lattice (a = 2.839 Å), and is 6.2 Å thick, with its lowest 50% of atoms held and Al and Co outermost. It's the face that NiAl and RhAl have lowest in rev-vdW-DF2, and its surface energy is 5% above that of CoAl's own lowest, (210), at the middle of the film's range of chemical potentials. In rev-vdW-DF2's tests of this slab with Cl, CO and an adatom, a finer k-mesh than the energies' moved an energy of adsorption by up to 0.02 eV (0.8%), a wider cell (where the site was the same) by 0.006 eV (0.3%), and more held layers by 0.04 eV (1.9%), where the percentages are of those energies' mean size. The clean slab has no moment in rev-vdW-DF2, but r²SCAN+rVV10 has a magnetic state that is 41 meV an atom lower, which isn't used.", "method": "Plane-wave PAW DFT in our DFT code. rev-vdW-DF2 made the structures and vibrations, from starts that learned potentials proposed, and r²SCAN+rVV10, optB88-vdW and RPBE are single points on those structures. optB88-vdW is close kin to rev-vdW-DF2, so their agreement shows little, and RPBE has no dispersion, so it binds large fragments too weakly. A star marks what is adsorbed. Each fragment is alone in its cell on a clean face, where a film that grows is crowded and rough. Energies are electronic, with no zero-point energy unless they say so. The slab is Al56Co56, with its lowest 56 atoms held, in a cell of 1.60 nm² by 25 Å, with a dipole correction. Its k-mesh is 2×2 shifted for structures and 2×2 shifted for energies, which are extrapolated from a Gaussian smearing of 0.2 eV. Each energy had a search for lower electronic states. rev-vdW-DF2's also tested for a magnet, and the other methods have spin only where it found one. Wavenumbers are with the slab held still, so by the reduced mass the stretch of a bond to one of its atoms is too low, by up to about half where that atom is much the lighter. Reactants and products are each at their lowest found, and apart, from runs that aren't among those timed here. Free molecules and solids were relaxed in rev-vdW-DF2 too, in cells and meshes of their own, and each method has one cutoff for them and the slab. Atoms count as bonded within 1.22 times the sum of their covalent radii plus 0.1 Å, and hollows of different stacking aren't told apart.", "search": "The learned potential PET-MAD began 18 scans and 40 guesses with the bonds half made, and refined the lowest, which it also tried at 24 other places. Another learned potential climbed from 32 copies of the lowest tops. DFT tried 3 of the lowest paths, and a lower one may exist. Moves between sites and conformers are taken to be faster than the step. One calculator jumped between all these structures, which is the likely cause of any warning on its trajectory's energy.", "known_errors": ["Against 15 barriers of small molecules on Ru, Rh, Ir and NiAl, derived from measurements (three are those of functionals that match molecular beams, one of them RPBE), the mean absolute error was 0.41 eV (46% of the mean size) in rev-vdW-DF2, 0.50 (55%) in r²SCAN+rVV10, 0.35 (39%) in optB88-vdW and 0.16 (18%) in RPBE. On average rev-vdW-DF2 put the 7 from the gas 0.56 eV (77%) too low, the 5 splittings on the surface 0.29 eV (31%) too low and the 3 recombinations 0.28 eV (22%) too high. In rev-vdW-DF2, 29 differences between them of over 0.2 eV (0.87 on average) were 58% off, and 86% had the right sign. So rev-vdW-DF2 missed our pass mark (0.2 eV and 25%, with differences under 50% off and 85% right in sign). RPBE met it. Trends between faces are barely tested. No measured case had a halogen, a precursor or a large ligand, or was on Mo or a silicide.", "In all 26 whole reactions that were checked against tabulated enthalpies (of metal halides, carbonyls and RuO₄), all four methods put the way from the gaseous precursor to the film too far uphill, by a mean 1.6 to 1.9 eV a molecule (47% to 57% of the mean size). Their spread doesn't show this error, and how it's shared among the steps is unknown.", "A random 162 steps were searched again on PET-MAD alone, about three times as hard and from another seed. In rev-vdW-DF2 its top was over 0.1 eV lower (about 14% of a typical barrier) in 24, and that much higher in 11. Only 10 of the lower ones were converged saddles that lead to the products, and those were at most 0.5 eV lower.", "As a test of the program alone, VASP made r²SCAN+rVV10 single points on the same structures for 1099 steps of smaller fragments without spin. Its barriers differed from our DFT code's by a mean 0.004 eV (0.6% of their mean size), and by at most 0.03."], "outcome": "The top is a saddle that was converged on DFT's forces, with a negative curvature along its mode. DFT relaxations from its two sides gave the structures before and after it. Those could stop at 0.05 eV/Å, so either may be a shelf and no true minimum.", "reaction_energy_eV": {"rev-vdW-DF2": -0.66, "r²SCAN+rVV10": -0.71, "optB88-vdW": -0.63, "RPBE": -1.11, "range": "0.48 eV, 62% of their mean size (0.08 eV without RPBE)", "signs": "agree"}, "in_rev-vdW-DF2": {"apart": {"Al(N(CH3)2)2(Me-amd)*": "Al to 2 Al and 1 Co; N to 1 Al (×2); N to 1 Co", "Al(N(CH3)2)(Me-amd)*": "Al to 2 Al and 1 Co; N to 1 Al", "N(CH3)2*": "N to 1 Al and 1 Co; H to 1 Co"}, "along_the_path": {"before": {"eV_against_the_top_on_the_structures_mesh": -0.55, "parting_Al1–N6_Å": 1.97, "bonded": "Al to 1 Al and 2 Co; N to 1 Co; N to 1 Al and 1 Co; H to 1 Co"}, "top": {"eV_against_the_top_on_the_structures_mesh": 0.0, "parting_Al1–N6_Å": 2.82, "bonded": "Al to 2 Al and 1 Co; N to 1 Co; N to 1 Al and 1 Co"}, "after": {"eV_against_the_top_on_the_structures_mesh": -0.62, "parting_Al1–N6_Å": 3.94, "bonded": "Al to 2 Al and 1 Co; H to 1 Co; N to 1 Al and 1 Co (×2)"}}, "at_the_top": {"bonds_to_the_slab_Å": {"Al1–Co(s)": [2.29], "Al1–Al(s)": [2.87, 3.14], "N6–Co(s)": [1.95], "N30–Al(s)": [2.05], "N30–Co(s)": [2.11]}, "own_bonds_Å": {"C2–H5": 1.16, "C2–N6": 1.44, "N6–C7": 1.46, "Al1–N15": 1.81, "C11–N15": 1.45, "N15–C16": 1.45, "Al1–N24": 1.97, "C20–N24": 1.47, "N24–C25": 1.33, "C25–C26": 1.51, "C25–N30": 1.39, "N30–C31": 1.47}, "bader_charge_e": -0.12, "bader_charges_e": {"Al1": 2.08, "C2": 0.32, "N6": -1.04, "C7": 0.31, "C11": 0.36, "N15": -1.39, "C16": 0.34, "C20": 0.31, "N24": -1.35, "C25": 0.94, "C26": 0.01, "N30": -1.28, "C31": 0.29}, "work_function_eV": {"clean": 5.01, "with_it": 3.85}, "d_band_centre_of_the_bonded_atoms_when_clean_eV": -0.72, "largest_move_of_a_slab_atom_Å": 0.3, "wavenumbers_cm-1": "98i 51 54 73 86 103 106 121 138 158 162 177 190 205 223 226 244 247 254 256 272 279 290 302 317 339 351 359 387 396 408 435 512 529 533 614 626 800 881 944 969 986 987 1012 1022 1049 1057 1059 1076 1078 1092 1094 1104 1120 1137 1150 1166 1245 1292 1306 1320 1342 1376 1378 1388 1396 1400 1403 1408 1414 1416 1417 1423 1431 1433 1445 1446 1456 1464 1468 1493 2225 2577 2795 2826 2832 2869 2872 2877 2890 2890 2901 2927 2948 2950 2983 2987 2992 3004 3013 3058 3063"}}, "notes": ["Whatever has over nine atoms other than H is in a wider cell than the rest. Each energy is taken against its own cell's clean slab.", "In RPBE the reactant lies above the free molecule at this structure, so that method's rates here mean little.", "No barrier was sought between the gas and its adsorbed state."], "doubts": ["Some of these results are doubtful; see the notes after them."], "notes_on_the_results": {"doubts": ["The top had the program's warning on its electronic state: unconfirmed nonmagnetic state."]}, "run_times": ["a search for a fragment's poses with the learned potential PET-MAD (146 atoms): 1,956 s on 16 vCPUs (Intel Xeon).", "a search for a step's saddles with the learned potential PET-MAD (146 atoms): 2,757 s on 16 vCPUs (AMD EPYC).", "rev-vdW-DF2 search for a saddle and its ends in our DFT code, with the learned potential PET-MAD choosing the steps, 2 runs (146 atoms): 788 to 2,212 s each on 16 vCPUs (AMD EPYC).", "rev-vdW-DF2 relaxation of a slab in our DFT code (112 atoms): 90 s on 16 vCPUs (AMD EPYC).", "rev-vdW-DF2 single point on a slab in our DFT code, with a search for lower electronic states, 3 runs (112 to 146 atoms): 39 to 2,054 s each on 16 vCPUs (AMD EPYC).", "r²SCAN+rVV10 single point on a slab in our DFT code, with a search for lower electronic states, 2 runs (112 to 146 atoms): 229 to 296 s each on 16 vCPUs (AMD EPYC, Intel Xeon).", "optB88-vdW single point on a slab in our DFT code, with a search for lower electronic states, 2 runs (112 to 146 atoms): 59 to 66 s each on 16 vCPUs (AMD EPYC, Intel Xeon).", "RPBE single point on a slab in our DFT code, with a search for lower electronic states, 2 runs (112 to 146 atoms): 37 to 52 s each on 16 vCPUs (AMD EPYC).", "searches for saddles and their ends with a learned potential, and not DFT (146 atoms): 25 s on one shared H100.", "rev-vdW-DF2 force constants of an adsorbate by finite differences in our DFT code, 6 runs (146 atoms): 797 to 4,301 s each on 16 vCPUs (AMD EPYC, Intel Xeon)."]}